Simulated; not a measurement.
{"formula": "PdCrO4", "space_group": "C2/c", "property": "effective masses", "method": {"name": "r²SCAN without spin–orbit coupling or phonons, as the bare bands' conductivity masses, averaged over each edge's carriers at 300 K", "program": "The DFT code and BoltzTraP2 26.3.1"}, "notes": ["A carrier's mass is the harmonic mean over directions.", "The distance to the next band is the least at one k-point, among the states within 0.1 eV of the edge.", "Coordinates of k are in the reciprocal axes of the conventional cell.", "The remaining notes are on the crystal's structure and ground state.", "In our tests on compounds of Rh, Ir, Pd, Pt or Au with oxygen or a halogen, the gap in r²SCAN was typically 30 to 50% narrower than HSE06's, which may itself be too wide."], "caution": "Some of these results are doubtful; see the notes after them.", "values": {"electron_mass_mₑ": 4.5, "electron_masses_by_direction_mₑ": {"at 7° from [101]": 3.6, "at 7° from [10−1]": 4.3, "along b": 6.0}, "electron_density_of_states_mass_mₑ": 11, "effective_density_of_conduction_states_at_300_K_per_cm3": 8.8e+20, "conduction_bottom_at": "near k = (0.04, 0.37, −0.04)", "distance_to_the_next_conduction_band_eV": 0.0, "hole_mass_mₑ": 2.0, "hole_masses_by_direction_mₑ": {"along [10−1]": 1.0, "along [101]": 2.3, "along b": 18}, "hole_density_of_states_mass_mₑ": 8.2, "effective_density_of_valence_states_at_300_K_per_cm3": 5.9e+20, "valence_top_at": "zone-boundary point k = (0.5, 0.5, 0.5)", "distance_to_the_next_valence_band_eV": 0.0}, "structure": {"cell": {"a": 8.985, "b": 4.344, "c": 9.029, "beta": 89.8}, "sites": [["Pd", "4c", 0.25, 0.25, 0], ["Cr", "4e", 0, -0.0111, 0.25], ["O", "8f", 0.068, 0.2127, 0.1185], ["O", "8f", 0.1316, 0.2349, 0.8182]], "relaxed_in": "r²SCAN", "starting_structure": "a calculated one from the Open Quantum Materials Database"}, "ground_state": {"method": "r²SCAN", "program": "dft", "energy_above_hull_meV_per_atom": 15, "magnetic_order": "none"}, "notes_on_the_results": {"notes": ["The gap of these bands, 1.30 eV, is well under HSE06's with spin–orbit coupling, 2.41, but HSE06 can overstate the gaps of such compounds, so either may be the nearer.", "The remaining notes are on the crystal's structure and ground state.", "The crystal's relaxation moved far from the starting structure."], "on_the_method": {"known_error": "We have no test on bands as narrow as its electrons', whose masses depend strongly on the functional, and whose real carriers often hop as small polarons."}}, "run_times": {"this_property": ["r²SCAN single point with band energies, 2 runs (12 atoms, 48 k-points): 6 s (bands at 1 k-point) and 20 s (bands at 94 k-points) on 4 vCPUs (Intel Xeon).", "r²SCAN single point with band energies, 4 runs (12 atoms, 48 k-points): from 13 s (bands at 265 k-points) to 30 s (bands at 320 k-points) on 16 vCPUs (Intel Xeon), summing to 73 s.", "BoltzTraP2, band interpolation and Boltzmann transport (12 atoms, 7 bands, 621 irreducible k-points): 9 s on 4 vCPUs (Intel Xeon).", "Together these used 22 vCPU-minutes."]}}